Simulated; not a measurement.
{"formula": "Ca2GeAs2", "space_group": "Cmc2_1", "property": "elastic stiffness", "method": {"name": "r²SCAN, from the stresses under strains of about 1% with the atoms relaxed, at 0 K", "program": "dft", "known_error": "In our tests of r²SCAN on semiconductors and insulators without moments, the bulk modulus was typically 6% from the measured one (167 crystals), and the shear modulus 4%, mostly too high (57). The strained cells have tetrahedra with Blöchl's correction."}, "notes": ["The constants are the independent ones, in Voigt's notation, with x along a and y in the plane of a and b."], "caution": "The crystal's structure or ground state is in some doubt; see the notes after the results.", "structure": {"cell": {"a": 3.952, "b": 19.444, "c": 6.336}, "sites": [["Ca", "4a", 0, 0.0378, 0], ["Ca", "4a", 0, 0.1937, 0.312], ["Ge", "4a", 0, 0.389, 0.2063], ["As", "4a", 0, 0.189, 0.7974], ["As", "4a", 0, 0.4214, 0.8298]], "relaxed_in": "r²SCAN", "starting_structure": "a calculated one from the Open Quantum Materials Database"}, "values": {"bulk_modulus_GPa": null, "shear_modulus_GPa": null, "young_modulus_GPa": null, "poisson_ratio": null, "elastically_stable": false, "elastic_constants_GPa": {"C11": 102, "C12": 35.7, "C13": 20.8, "C22": 89.1, "C23": 28.3, "C33": 89.1, "C44": 27.5, "C55": 27.8, "C66": -6.0}, "density_g_per_cm3": 4.13}, "ground_state": {"method": "r²SCAN", "program": "dft", "energy_above_hull_meV_per_atom": 91, "magnetic_order": "none"}, "notes_on_the_results": {"notes": ["The crystal is mechanically unstable, and has no moduli: the strain ε₆ lowers its energy.", "The remaining notes are on the crystal's structure and ground state.", "Another structure of this formula, one built by analogy with a form of Ba₂GeAs₂, in space group P2_1/c, lies 35 meV per atom below the crystal.", "In r²SCAN, a gap as narrow as this crystal's is often half the real one, or less."]}, "run_times": {"this_property": ["r²SCAN relaxation in a fixed cell for the elastic constants, 7 runs (10 atoms, 3,179 k-points): from 2.6 min (7 steps) to 5.7 min (6 steps) on 16 vCPUs (Intel Xeon), summing to 26 min.", "r²SCAN single point for the elastic constants (10 atoms, 3,179 k-points): 60 s on 16 vCPUs (Intel Xeon).", "Together these used 7.2 vCPU-hours."]}}